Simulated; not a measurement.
{"material": "amorphous SiO₂/largely crystalline HfO₂ with an oxide layer of 50% Ge and 50% Pm", "family": "dipole layers between amorphous silica and largely crystalline hafnia", "design": {"dopant": "Pm", "codopant": "Ge", "share": 50}, "added_cations_1e14_per_cm2": {"Ge": 3.63, "Pm": 3.63}, "method": "Learned potentials made this structure. NEP89 quenched the two films, and PET-MAD relaxed them, and then, with every mass set to 25 u, melted the middle of the stack at 5000 K, held it at 3200 K for 4.5 ps, cooled it to 1400 K in 9 ps and then to 100 K, and relaxed it. r²SCAN in our DFT code at 500 eV (PAW, Γ point, dipole correction) then relaxed it for up to 12 steps, towards 0.12 eV/Å. Atoms tagged 0 stayed where the potentials put them, and those tagged 2 moved as one body. The undoped stacks' and crystalline oxides' values were calculated beforehand in our DFT code, with the same PAW files. A threshold shift is the vacuum step of a blank, which is the same stack with a layer of HfO₂, less this stack's. The learned potential is poor for open 4f shells, so it melted La in place of Pm, and only the DFT relaxation tells the two apart. There Pm is trivalent, with its 4f electrons held in the core, so their levels are left out of the gap.", "check_against_measurements": "This method missed its check: for six elements, differences between mean shifts were 0.32 V off, where 0.25 was allowed and predicting no change gives 0.44. That supports a large change's direction, and not its size. The other quantities are unchecked. No measured shift was compared for Ge. No measured shift was compared for Pm.", "limits": "There is no silicon channel, gate metal or fixed charge, and the layer was put at the interface by hand. The potentials have no explicit long-range electrostatics. PET-MAD's energies favour large dipoles more than r²SCAN's do, so it probably exaggerates differences between layers. The slab's free faces can set its gap. The melt's height is fixed by an assumed volume for each oxide, which the added thickness mostly repeats.", "note": "This is one small glass. Its step scatters from glass to glass by 0.6 to 1.2 V, depending on the layer, so only the mean of many is a prediction. A state's shares are as our DFT code divides it among the atoms, and another division would give other shares.", "caution": "Some of these results are doubtful; see the notes after them.", "zero_of_the_shifts": "The blank only adds HfO₂ to HfO₂, which should shift nothing, yet its vacuum step lies 0.26 ± 0.05 V from that of the stack with no layer, for an unknown cause. So the zero of these shifts is unsure by about that much, and those from the blank were mostly more negative than the measured ones. This layer's mean shift is negative from the blank and positive from the stack with no layer, so the calculation doesn't show which way it moves a threshold.", "threshold_shift_of_all_cells_V": {"mean": -0.233, "standard_error": 0.072, "cells": 126, "mean_from_the_stack_with_no_layer": 0.036}, "r2SCAN": {"vacuum_step_hafnia_less_silica_eV": -1.58, "slab_gap_eV": 4.101, "highest_filled_state_shares": {"O": 0.95, "Si": 0.02, "Hf": 0.01, "Pm": 0.01, "Ge": 0.01}, "lowest_empty_state_shares": {"O": 0.4, "Si": 0.0, "Hf": 0.6, "Pm": 0.0, "Ge": 0.0}, "threshold_shift_V": -0.245, "largest_force_left_eV_per_angstrom": 0.506, "dopants": {"Ge": {"effective_coordination_number": 4.12, "oxygen_bond_angstrom": 1.766, "share_of_its_oxygens_on_Si": 0.21, "share_of_its_oxygens_on_Hf": 0.43}, "Pm": {"effective_coordination_number": 5.74, "oxygen_bond_angstrom": 2.366, "share_of_its_oxygens_on_Si": 0.25, "share_of_its_oxygens_on_Hf": 0.6}}, "Si_O_Si_bridges": 43, "oxygens_on_one_Si": 10, "O_O_bonds": 0}, "structure_from_the_learned_potentials": {"cell_angstrom": [10.5, 10.5, 29.0], "elements": "O Si O O O O O O Si Si O O O Si O O O Si O O Si O O O Si Si O Si Si Si Si O O O O O O Si Si O Si O Si O O O O O Si Si O O O Si O O O Si O O Si O Si O O Si Si O O O O O Hf O O O Hf O O O O O O O O O Hf O Hf O O O O O O O Hf O O O O O Hf O Hf O O O Hf O Hf Hf Hf O O O Hf O Hf Hf O O O Hf Hf O Hf O Hf O O Hf O O O Hf O Hf Hf Hf O Hf O O O O O Pm Pm O Pm Ge O O Ge O O O O O O Ge Pm O O Ge", "tags": "1100001100011111010100011011000110001000100101011100010010010101011010002121112222112222121221221112211112122222121211112112212221221111121221111111111111111111111111", "positions_angstrom": [[0.624, 2.585, 12.681], [0.708, 1.244, 9.172], [7.84, 9.416, 5.584], [8.157, 5.403, 7.373], [1.144, 0.239, 5.831], [3.814, 4.537, 5.571], [6.389, 8.537, 10.144], [6.475, 0.758, 9.707], [5.002, 1.686, 6.106], [2.759, 5.348, 6.534], [5.724, 2.92, 5.361], [2.046, 8.487, 10.907], [4.157, 9.86, 9.776], [2.84, 9.937, 10.76], [9.514, 4.352, 11.854], [5.876, 7.038, 12.302], [7.448, 3.324, 8.882], [9.336, 5.74, 10.962], [1.737, 1.59, 7.953], [3.157, 0.063, 12.208], [8.158, 5.497, 5.746], [0.932, 2.723, 5.633], [3.029, 6.828, 5.952], [9.537, 5.122, 9.496], [0.492, 8.256, 11.371], [9.995, 9.21, 8.636], [9.974, 8.701, 10.166], [10.019, 2.787, 11.529], [6.322, 9.556, 6.15], [4.019, 7.942, 6.568], [8.679, 4.283, 8.424], [5.494, 5.968, 9.857], [0.031, 6.681, 11.557], [1.177, 5.092, 6.433], [6.14, 9.698, 7.768], [0.122, 8.522, 5.588], [1.448, 0.3, 14.509], [4.744, 5.787, 8.43], [5.435, 4.437, 5.815], [9.903, 0.354, 8.686], [6.242, 5.776, 13.326], [5.652, 0.36, 5.49], [0.051, 3.935, 6.211], [5.852, 4.473, 12.395], [9.838, 3.474, 7.605], [5.281, 3.005, 10.176], [8.956, 8.503, 7.624], [1.665, 0.435, 10.197], [0.968, 9.233, 14.257], [6.19, 2.246, 9.063], [4.578, 7.365, 8.005], [5.369, 8.294, 5.736], [9.338, 4.465, 5.257], [6.385, 7.036, 10.765], [8.583, 6.984, 5.346], [2.973, 9.179, 6.478], [0.124, 2.497, 10.055], [1.333, 9.26, 6.435], [5.412, 1.902, 7.652], [3.642, 2.981, 12.21], [9.041, 8.372, 6.002], [7.702, 0.113, 13.718], [1.845, 1.586, 6.333], [7.913, 6.477, 10.884], [5.596, 4.886, 7.377], [5.186, 3.126, 11.807], [5.758, 9.818, 9.351], [3.397, 1.702, 5.924], [0.268, 9.065, 12.768], [3.217, 5.222, 8.117], [0.969, 8.95, 7.991], [6.674, 5.241, 5.116], [6.432, 7.642, 23.457], [9.779, 2.405, 20.16], [10.388, 5.904, 23.831], [1.64, 3.874, 18.626], [2.386, 1.726, 13.073], [6.602, 2.327, 19.366], [2.33, 9.4, 23.878], [5.135, 9.391, 23.827], [2.649, 4.145, 22.054], [10.429, 4.156, 21.867], [2.733, 2.536, 14.837], [8.148, 2.812, 14.459], [2.331, 5.894, 23.872], [7.905, 0.646, 22.066], [6.431, 0.643, 23.454], [7.577, 9.396, 23.884], [0.064, 4.285, 19.695], [10.436, 0.647, 21.87], [1.257, 6.092, 19.778], [10.381, 2.407, 23.821], [2.655, 0.645, 22.063], [6.925, 4.566, 17.093], [5.186, 7.637, 21.869], [7.907, 7.65, 22.073], [2.552, 9.341, 18.597], [3.051, 5.623, 16.474], [3.127, 9.925, 16.708], [5.178, 4.142, 21.861], [2.325, 2.399, 23.873], [1.167, 9.313, 20.055], [5.431, 0.723, 19.835], [6.526, 5.688, 19.792], [1.698, 1.457, 16.297], [10.437, 7.661, 21.878], [8.866, 0.53, 18.331], [7.901, 4.151, 22.061], [3.769, 5.894, 22.344], [7.572, 2.396, 23.872], [9.019, 5.9, 22.357], [1.181, 4.148, 23.451], [2.809, 5.502, 18.469], [5.184, 0.638, 21.866], [9.157, 7.698, 17.991], [5.134, 5.887, 23.823], [5.279, 7.569, 19.7], [6.497, 9.38, 20.032], [0.006, 7.638, 19.764], [7.818, 5.847, 18.289], [5.13, 2.395, 23.82], [5.216, 5.88, 14.581], [3.728, 1.854, 17.031], [1.187, 7.65, 23.461], [1.182, 0.649, 23.455], [1.158, 7.939, 17.804], [3.77, 9.395, 22.349], [7.577, 5.893, 23.882], [9.015, 2.4, 22.347], [6.581, 7.57, 18.111], [10.387, 9.408, 23.842], [3.765, 2.396, 22.343], [4.154, 2.3, 20.27], [5.617, 10.399, 17.977], [3.932, 9.547, 20.108], [10.362, 0.512, 19.676], [3.754, 7.621, 18.312], [6.427, 4.144, 23.449], [7.713, 9.32, 18.394], [9.023, 9.4, 22.361], [2.656, 7.648, 22.066], [5.437, 3.922, 19.795], [0.052, 2.473, 16.195], [9.197, 6.022, 20.18], [2.094, 8.121, 14.442], [8.714, 1.866, 11.761], [6.194, 1.456, 15.902], [9.648, 4.577, 14.423], [8.317, 2.512, 17.147], [1.316, 0.604, 18.233], [3.892, 7.613, 15.635], [6.868, 10.392, 15.212], [9.282, 4.403, 18.184], [10.157, 6.177, 15.916], [4.673, 0.444, 16.578], [7.781, 5.681, 13.779], [6.009, 1.924, 12.556], [4.015, 5.88, 20.226], [4.4, 4.276, 18.204], [9.152, 9.303, 20.148], [5.199, 9.768, 15.222], [7.643, 1.783, 13.15], [4.654, 3.921, 15.935], [7.773, 9.546, 16.374], [10.362, 9.052, 15.481], [10.374, 7.714, 16.589]]}, "structure_after_r2SCAN": {"cell_angstrom": [10.5, 10.5, 29.0], "elements": "O Si O O O O O O Si Si O O O Si O O O Si O O Si O O O Si Si O Si Si Si Si O O O O O O Si Si O Si O Si O O O O O Si Si O O O Si O O O Si O O Si O Si O O Si Si O O O O O Hf O O O Hf O O O O O O O O O Hf O Hf O O O O O O O Hf O O O O O Hf O Hf O O O Hf O Hf Hf Hf O O O Hf O Hf Hf O O O Hf Hf O Hf O Hf O O Hf O O O Hf O Hf Hf Hf O Hf O O O O O Pm Pm O Pm Ge O O Ge O O O O O O Ge Pm O O Ge", "tags": "1100001100011111010100011011000110001000100101011100010010010101011010002121112222112222121221221112211112122222121211112112212221221111121221111111111111111111111111", "positions_angstrom": [[0.363, 2.318, 12.593], [0.711, 1.232, 9.155], [7.84, 9.416, 5.584], [8.157, 5.403, 7.373], [1.144, 0.239, 5.831], [3.814, 4.537, 5.571], [6.347, 8.498, 10.195], [6.507, 0.73, 9.685], [5.002, 1.686, 6.106], [2.759, 5.348, 6.534], [5.724, 2.92, 5.361], [2.048, 8.446, 10.78], [4.159, 9.866, 9.738], [2.837, 9.896, 10.714], [9.512, 4.27, 11.811], [5.962, 6.815, 12.342], [7.448, 3.324, 8.882], [9.366, 5.695, 10.966], [1.737, 1.59, 7.953], [3.138, -0.013, 12.174], [8.158, 5.497, 5.746], [0.932, 2.723, 5.633], [3.029, 6.828, 5.952], [9.55, 5.102, 9.488], [0.506, 8.198, 11.279], [9.995, 9.21, 8.636], [9.945, 8.654, 10.128], [9.86, 2.697, 11.388], [6.322, 9.556, 6.15], [4.019, 7.942, 6.568], [8.679, 4.283, 8.424], [5.507, 5.943, 9.852], [0.087, 6.625, 11.484], [1.177, 5.092, 6.433], [6.14, 9.698, 7.768], [0.122, 8.522, 5.588], [1.444, 0.124, 14.415], [4.744, 5.787, 8.43], [5.435, 4.437, 5.815], [9.903, 0.354, 8.686], [6.328, 5.458, 13.27], [5.652, 0.36, 5.49], [0.051, 3.935, 6.211], [5.91, 4.205, 12.279], [9.838, 3.474, 7.605], [5.159, 2.907, 10.113], [8.956, 8.503, 7.624], [1.665, 0.45, 10.208], [0.972, 9.078, 14.076], [6.191, 2.221, 9.053], [4.578, 7.365, 8.005], [5.369, 8.294, 5.736], [9.338, 4.465, 5.257], [6.412, 6.973, 10.786], [8.583, 6.984, 5.346], [2.973, 9.179, 6.478], [0.104, 2.502, 9.979], [1.333, 9.26, 6.435], [5.412, 1.902, 7.652], [3.576, 2.87, 12.339], [9.041, 8.372, 6.002], [7.655, -0.328, 13.098], [1.845, 1.586, 6.333], [7.957, 6.46, 10.871], [5.596, 4.886, 7.377], [5.082, 2.928, 11.745], [5.767, 9.79, 9.358], [3.397, 1.702, 5.924], [0.244, 9.095, 12.599], [3.217, 5.222, 8.117], [0.969, 8.95, 7.991], [6.674, 5.241, 5.116], [6.124, 6.902, 22.743], [9.467, 1.7, 19.37], [10.08, 5.163, 23.116], [1.26, 3.093, 17.679], [2.168, 1.559, 12.997], [6.406, 1.598, 18.804], [2.022, 8.66, 23.163], [4.827, 8.651, 23.112], [2.34, 3.404, 21.339], [10.121, 3.415, 21.153], [2.193, 2.616, 14.679], [7.882, 2.389, 14.233], [2.023, 5.154, 23.157], [7.596, -0.095, 21.352], [6.122, -0.097, 22.739], [7.268, 8.656, 23.169], [-0.292, 3.565, 18.892], [10.127, -0.094, 21.156], [0.903, 5.266, 19.074], [10.072, 1.667, 23.107], [2.346, -0.096, 21.348], [6.375, 3.653, 17.045], [4.877, 6.896, 21.154], [7.599, 6.909, 21.358], [2.299, 8.684, 17.979], [2.842, 5.126, 15.837], [3.22, 9.207, 16.298], [4.87, 3.401, 21.146], [2.016, 1.659, 23.158], [0.864, 8.614, 19.427], [5.224, 0.011, 19.159], [6.202, 5.055, 19.288], [1.407, 1.507, 16.227], [10.129, 6.92, 21.163], [8.621, -0.223, 17.584], [7.593, 3.41, 21.346], [3.461, 5.154, 21.63], [7.264, 1.656, 23.158], [8.711, 5.159, 21.642], [0.873, 3.408, 22.736], [2.507, 4.948, 17.784], [4.876, -0.102, 21.151], [8.949, 6.989, 17.3], [4.826, 5.147, 23.108], [5.022, 6.879, 19.057], [6.242, 8.632, 19.352], [-0.258, 6.943, 19.078], [7.486, 5.169, 17.776], [4.821, 1.654, 23.105], [5.23, 5.466, 14.466], [3.724, 1.259, 16.164], [0.878, 6.909, 22.746], [0.873, -0.092, 22.741], [0.974, 7.223, 17.27], [3.462, 8.655, 21.635], [7.268, 5.152, 23.167], [8.706, 1.66, 21.633], [6.315, 6.824, 17.443], [10.078, 8.667, 23.127], [3.457, 1.655, 21.628], [3.906, 1.562, 19.523], [5.585, 9.758, 17.289], [3.681, 8.817, 19.442], [10.064, -0.223, 18.982], [3.505, 6.911, 17.682], [6.118, 3.404, 22.734], [7.438, 8.607, 17.651], [8.715, 8.66, 21.647], [2.347, 6.907, 21.351], [5.167, 3.227, 18.997], [-0.41, 1.945, 15.786], [8.869, 5.266, 19.458], [2.049, 7.914, 14.065], [8.5, 1.846, 11.49], [6.222, 0.666, 15.28], [9.621, 3.907, 14.284], [7.902, 1.799, 16.641], [1.152, 0.008, 17.703], [3.756, 7.119, 15.179], [6.778, 9.624, 14.496], [9.01, 3.845, 17.324], [10.351, 5.753, 15.156], [4.603, -0.202, 15.866], [7.822, 5.305, 13.792], [5.815, 1.612, 12.376], [3.681, 5.183, 19.531], [3.866, 3.53, 17.575], [8.858, 8.554, 19.438], [5.064, 9.118, 14.5], [7.471, 1.42, 12.86], [4.325, 3.486, 15.353], [7.558, 8.581, 15.597], [10.32, 8.751, 15.223], [10.22, 7.188, 15.973]]}, "notes_on_the_results": {"known_limit": "Where our DFT code holds a lanthanide's 4f shell in the core, it uses pslibrary's PAW files with an added f projector. That projector was set by agreement with VASP, so a repeat in VASP isn't wholly independent. "}, "run_times": ["melt and quench of 2 cells with the learned potential PET-MAD, 64 runs (166 atoms): 2,229 to 7,440 s each on 4 vCPUs (AMD EPYC, Intel Xeon).", "r²SCAN relaxation in our DFT code, 127 runs (166 atoms): 146 to 2,264 s each on 16 vCPUs (AMD EPYC, Intel Xeon).", "HSE06 single point in our DFT code, 4 runs (166 atoms): 524 to 1,050 s each on 16 vCPUs (AMD EPYC, Intel Xeon)."]}